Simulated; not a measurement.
{"formula": "TlCuPu2Se4", "space_group": "Cmcm", "property": "effective masses", "method": {"name": "r²SCAN+rVV10 without spin–orbit coupling or phonons, as the bare bands' conductivity masses, averaged over each edge's carriers at 300 K", "program": "The DFT code and BoltzTraP2 26.3.1", "known_error": "We have no test on magnets or on bands as narrow as its electrons', whose masses depend strongly on the functional, and whose real carriers often hop as small polarons."}, "notes": ["A carrier's mass is the harmonic mean over directions.", "The distance to the next band is the least at one k-point, among the states within 0.1 eV of the edge.", "The moments are held in their order, which a real crystal may have lost at 300 K. Another order, even of nearly the same energy, can halve or double a heavy mass.", "Values are capped at 50 mₑ. A heavier mass is only rough, and the interpolation's noise can make it far too light.", "In reality an actinide's 5f bands are much changed by spin–orbit coupling and by correlation, which are left out, so the figures for any edge that is made of them are only a rough guide.", "The remaining notes are on the crystal's structure and ground state.", "A partly filled 5f shell has several states in r²SCAN, and a calculation can end in one that is up to 0.1 eV per atom above the lowest, with another gap and another ranking of the magnetic orders.", "r²SCAN puts the filled 5f levels of plutonium too high and the empty ones too low, so the real gap may be much wider than r²SCAN's.", "The ground state's band edges weren't searched for again with spin–orbit coupling, so its gap with that may be too wide. The ground state's two gaps alone don't show whether spin–orbit coupling has inverted the bands.", "With spin–orbit coupling a gap in r²SCAN+rVV10 is usually too narrow, unless the bands are inverted, so it needn't be nearer the real one than the gap without.", "r²SCAN+rVV10 can choose the wrong magnetic order, or give one to a crystal that really has none."], "caution": "Some of these results are doubtful; see the notes after them.", "structure": {"cell": {"a": 4.137, "b": 14.379, "c": 14.234}, "sites": [["Tl", "4c", 0, 0.1107, 0.25], ["Cu", "4c", 0, 0.841, 0.25], ["Pu", "8f", 0, 0.367, 0.0612], ["Se", "4a", 0, 0, 0], ["Se", "4c", 0, 0.4359, 0.25], ["Se", "8f", 0, 0.2632, 0.6154]], "relaxed_in": "r²SCAN+rVV10", "starting_structure": "a calculated one from the Alexandria database"}, "values": {"electron_mass_mₑ": 7.9, "electron_masses_by_direction_mₑ": {"along a": 3.7, "along c": 13, "along b": 28}, "electron_density_of_states_mass_mₑ": 6.2, "effective_density_of_conduction_states_at_300_K_per_cm3": 3.9e+20, "distance_to_the_next_conduction_band_of_its_spin_eV": 0.0, "hole_mass_mₑ": 2.1, "hole_masses_by_direction_mₑ": {"along c": 1.4, "along a": 1.5, "along b": "over 50"}, "hole_density_of_states_mass_mₑ": 2.4, "effective_density_of_valence_states_at_300_K_per_cm3": 9.3e+19, "distance_to_the_next_valence_band_of_its_spin_eV": 0.0}, "ground_state": {"method": "r²SCAN+rVV10", "program": "dft", "energy_above_hull_meV_per_atom": 3, "magnetic_order": "antiferromagnetic"}, "notes_on_the_results": {"notes": ["Spin–orbit coupling, which is left out, takes much of r²SCAN+rVV10's gap, so the real masses may be far from these, and even several times lighter.", "Holes: 1.35 mₑ along c, 1.50 along a and 67 along b, with a harmonic mean of 2.11. Their density-of-states mass, with all bands and valleys, is 2.39 mₑ. At the edge's own wavevector, the next band of its spin lies 0.21 eV lower. Among the states within 0.1 eV of the edge, that vertical distance falls to zero.", "The gap of these bands, 0.45 eV, is well under HSE06's, 1.40, so their edges may be other states than the real ones, or have other shapes.", "The magnetic cell is twice as large as the crystal's primitive cell. That folds the bands, so the next band can be the same one, brought from another wavevector.", "The remaining notes are on the crystal's structure and ground state.", "The ground state's moments on plutonium are the spins alone, without the orbital moments that spin–orbit coupling brings. The real moments on plutonium, and their order, may be quite different, or they may vanish."]}, "run_times": {"this_property": ["r²SCAN+rVV10 single point with band energies, 8 runs (32 atoms, 48 k-points, spin-polarised): from 3.9 min (bands at 31 k-points) to 23 min (bands at 160 k-points) on 16 vCPUs, summing to 84 min.", "BoltzTraP2, band interpolation and Boltzmann transport (32 atoms, 40 bands, 245 irreducible k-points): 8 s on 4 vCPUs (Intel Xeon).", "Together these used 22 vCPU-hours."]}}